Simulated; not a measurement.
{"formula": "Li2Pt(IO3)6", "space_group": "P3", "property": "point defect", "of": {"defect": "Cl on O's site", "site": ["O", "3d", 0.2189, 0.1233, 0.2195]}, "method": {"name": "HSE06 supercell at one k-point, with the atoms held where r²SCAN left them after a search in PBEsol, and corrected for its size", "program": "VASP 6.6.1, with our DFT code for the band gap and the permittivities, and pydefect 0.10.1 for the correction"}, "notes": ["Only the nearest neighbours are listed, so longer bonds may be left out.", "In such a compound of Pt, HSE06's gap may be too wide as well as too narrow, and the levels' depths err with it.", "The remaining notes are on the crystal's structure and ground state.", "In our tests on compounds of Rh, Ir, Pd, Pt or Au with oxygen or a halogen, the gap in r²SCAN was typically 30 to 50% narrower than HSE06's, which may itself be too wide."], "caution": "Some of these results are doubtful; see the notes after them.", "structure": {"cell": {"a": 9.285, "c": 5.289}, "sites": [["Li", "1a", 0, 0, 0], ["Li", "1b", "1/3", "2/3", 0.4549], ["Pt", "1c", "2/3", "1/3", 0.553], ["I", "3d", 0.0072, 0.3612, 0.9132], ["I", "3d", 0.3048, 0.3024, 0.4236], ["O", "3d", 0.057, 0.2149, 0.7768], ["O", "3d", 0.1135, 0.5337, 0.6994], ["O", "3d", 0.1717, 0.7229, 0.2343], ["O", "3d", 0.2189, 0.1233, 0.2195], ["O", "3d", 0.463, 0.2088, 0.7655], ["O", "3d", 0.5294, 0.3875, 0.3231]], "relaxed_in": "r²SCAN", "starting_structure": "a guess, made by putting other elements into another crystal's structure, and relaxing or resizing it with learned potentials"}, "values": {"host_band_gap_eV": 3.54, "stable_charges": null, "transition_levels": [{"charges": "+1/-1", "above_valence_band_eV": null, "below_conduction_band_eV": null}]}, "ground_state": {"method": "r²SCAN", "program": "our DFT code", "energy_above_hull_meV_per_atom": 0, "magnetic_order": "none"}, "notes_on_the_results": {"notes": ["Charges from +1 to −1 were calculated, in a supercell of 81 atoms whose images lie 10.7 Å apart. There, at one mean-value k-point, away from Γ, VASP relaxed 13 defect structures with PBEsol, and then, with r²SCAN, the best at each charge that the defect held. A relaxation stops, often at its first step in the second functional, once it is predicted to gain under 4 meV more in the first or 8 meV in the second, and that gain is counted. One that runs out of steps may have up to 50 meV left. The size correction (after Kumagai and Oba) uses a static permittivity of 7.0 to 9.1 by axis. Of three sites it is on the one that is lowest at a charge of +1, by 0.19 and 0.55 eV in PBEsol. Its other charges were started only there, and on another site its levels may differ. Of the six sites that O has, only three were calculated.", "VASP then ran HSE06 on three of the defect's structures and on the perfect cell, with the atoms held. Those are the states that were stable in r²SCAN or might become so, and the hybrid hasn't tested any other charge. The valence-band top is the perfect cell's highest level, moved by r²SCAN's step from its k-point to the true top, and the gap of 3.5 eV is HSE06's by our DFT code. These values leave out spin–orbit coupling, which narrows the ground state's gap by 0.04 eV.", "The study in r²SCAN has these doubts. At a charge of −1, but for the move of the conduction-band bottom to HSE06's, electrons are bound hardly more deeply than in the perfect crystal, if at all, and may lie on the host. So that charge isn't counted. Whether a charge more negative than +1 is stable isn't known, since that turns on an energy that this method can't give. The hybrid ran only on its structures, so a level beside a charge of −1 isn't settled here either.", "As the Fermi level rises through the gap, the defect's charge seems to go from +1 to −1. (+1/−1) isn't settled, and came out 2.53 eV above the valence-band top and 1.01 eV below the conduction-band bottom. It takes more than one electron at once, but there the charge 0 lies 0.08 eV higher, so near that a negative U isn't shown.", "Counting from the valence-band top, the study from r²SCAN's energies, in the same gap, has (+1/−1) at 2.54 eV. Not all of that study's levels are settled.", "At a charge of +1, it has 1 Li at 2.43 Å and 2 I at 2.51 to 2.97 Å, where O had 2 I at 1.80 to 2.68 Å and 1 Li at 2.11 Å, and lies 0.3 Å off the site, and one I atom has moved 0.7 Å away from the defect's site. At a charge of −1, it has 1 Li at 2.44 Å, 2 I at 2.66 to 2.77 Å and 1 O at 2.91 Å, where O had 2 I at 1.80 to 2.68 Å, 1 Li at 2.11 Å and 1 O at 2.77 Å, and lies 0.4 Å off the site, and one O atom has moved 0.8 Å away from the defect's site.", "At a charge of −1, HSE06 leaves a force of 1.1 eV/Å, net of any in the perfect cell, on an atom, so that state might gain up to some tenths of an eV by relaxing."], "on_the_method": {"known_error": "Twenty donors' levels were 0.13 eV from measured ones on average, but the eight deeper than 0.1 eV were 0.3 off and the worst 1.2."}}, "run_times": {"this_property": ["Our DFT code, r²SCAN single point (27 atoms, 36 k-points): 47 s on 4 vCPUs (Intel Xeon).", "Our DFT code, HSE06 single point with band energies (27 atoms, 36 k-points, bands at 4 k-points): 3.2 min on 16 vCPUs (AMD EPYC).", "Our DFT code, r²SCAN single point with band energies (27 atoms, 48 k-points, bands at 4 k-points): 47 s on 4 vCPUs (Intel Xeon).", "Our DFT code, r²SCAN DFPT Γ-point phonons, permittivity and Born charges with their ground state (27 atoms, 36 k-points, further k-points of its own for the field's response): 3.4 min on 16 vCPUs (Intel Xeon).", "pydefect, finite-size charge corrections, 14 runs: 2 to 3 s each on 4 vCPUs, summing to 29 s.", "Its runs, timed or not, include those on the perfect crystal, and the semilocal search for the defect's structures."]}}